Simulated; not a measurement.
{"formula": "Mo2Cr", "space_group": "Cmcm", "property": "plasma frequency and Fermi velocity", "method": {"name": "r²SCAN", "program": "The DFT code and BoltzTraP2 26.3.1", "known_error": "In our tests on 28 metals, its plasma frequencies missed the measured ones by 13% in the median and were mostly too high, most of all in the magnets Fe and FeSn, at 1.7 and 2.6 times the measured."}, "notes": ["BoltzTraP2 interpolated the bands from 1364 irreducible k-points. The sums over the Fermi surface are at 300 K, without spin–orbit coupling. The plasma frequency is Drude's, unscreened. All electrons are taken to have one mean free path λ, which isn't calculated. Correlations that make electrons heavier are left out.", "These are the figures of the magnetic order that is given, and can change much with that order.", "The remaining notes are on the crystal's structure and ground state.", "r²SCAN puts the magnetic metals Cr, Fe and Co too low in energy beside many of their compounds, so one that has been made can seem unstable, most of all where that element is among its competing phases.", "r²SCAN can give a metal moments that are too large, or that the real one lacks, and can choose the wrong order."], "structure": {"cell": {"a": 3.079, "b": 12.996, "c": 4.344}, "sites": [["Mo", "4c", 0, 0.081, 0.25], ["Mo", "4c", 0, 0.7492, 0.25], ["Cr", "4c", 0, 0.4191, 0.25]], "relaxed_in": "r²SCAN", "starting_structure": "a calculated one from the Alexandria database"}, "values": {"plasma_frequency_eV": 4.98, "rms_fermi_velocity_1e5_m_per_s": 5.96, "resistivity_times_mean_free_path_1e-16_ohm_m2": 12.9, "lowest_plasma_frequency_eV": 3.84, "highest_plasma_frequency_eV": 5.52, "resistivity_times_mean_free_path_along_best_axis_1e-16_ohm_m2": 10.5, "resistivity_times_mean_free_path_along_worst_axis_1e-16_ohm_m2": 20.3}, "ground_state": {"method": "r²SCAN", "program": "dft", "energy_above_hull_meV_per_atom": 143, "magnetic_order": "antiferromagnetic"}, "notes_on_the_results": {"notes": ["The plasma frequency is 5.52 eV along c, 5.39 along a and 3.84 along b, with a root mean square of 4.98. On their own k-mesh, these sums have 0.39 states per eV and atom at the Fermi level.", "The resistivity times λ is 10.5 × 10⁻¹⁶ Ω m² along c, 11.4 along a and 20.3 along b, with a harmonic mean of 12.9."]}, "run_times": {"this_property": ["r²SCAN single point with band energies, 10 runs (12 atoms, 528 k-points, spin-polarised): from 20 s (bands at 264 k-points) to 40 s (bands at 455 k-points) on 16 vCPUs (AMD EPYC), summing to 5.2 min.", "BoltzTraP2, band interpolation and Boltzmann transport, 4 runs (12 atoms): from 14 s (34 bands, 90 irreducible k-points) to 33 s (36 bands, 1,364 irreducible k-points) on 4 vCPUs (AMD EPYC), summing to 82 s.", "Together these used 89 vCPU-minutes."]}}